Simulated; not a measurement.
{"material": "amorphous Nb₀.₆Ta₀.₄O₁.₈₂N₀.₄₅ on InAs", "family": "amorphous insulators on silicon, germanium and other cubic channels", "design": {"channel": "InAs", "host": "Nb", "guest": "Ta", "share": 0.4, "nitrogen": 0.2}, "what": "band alignment of amorphous Nb₀.₆Ta₀.₄O₁.₈₂N₀.₄₅ and InAs(001), as the mean of 10 stacks", "method": "A stack is periodic, with two abrupt interfaces on InAs(001), and has no native oxide, interlayer, hydrogen or fixed charge. Both of the channel's faces end in In. The insulator has just enough extra anions to take the electrons of the faces' cut bonds. The insulator was melted and quenched between the faces by the learned potential PET-MAD, with every mass set to 25 u, under restraints that keep the channel whole, its back bonds free of anions, the anions apart and the film unpolarised. Then r²SCAN relaxed it for up to about eight steps at one k-point, with the channel's inner planes held, and lined up the two sides by the potentials at their atoms. The insulator's edges are medians over 6 cells of the glass alone, which PET-MAD quenched and r²SCAN relaxed. They are from PBE0 with 1/ε∞ of exact exchange, in one snapshot of PET-MAD's zero-point and 300 K vibrations. The channel's edges are HSE06's at r²SCAN's lattice, with the valence edge raised as spin–orbit coupling raises r²SCAN's. The code is our DFT code, but for the channel's lattice and spin–orbit shift and the glass's ε∞, which are VASP's. The optical permittivity is from r²SCAN in VASP.", "check_against_measurements": {"summary": "This method failed its check, against internal photoemission from one group on 12 channels and photoemission from seven groups on silicon. Between channels, a change in the insulator's conduction edge over the channel's valence edge was 0.68 eV off (root mean square), where 0.5 was allowed and predicting no change gives 0.70. A change of insulator was 0.69 eV off for electrons, against 0.64, and 0.87 for holes, against 0.92. Without silica, both were about twice as far off as predicting no change. Against internal photoemission, the conduction edges of insulators other than silica lay 0.5 eV too low on silicon, on average, and 0.5 eV too high on germanium. Barriers for holes were 0.7 eV too high on average, and Al₂O₃'s and HfO₂'s on silicon 0.9 to 2.3 eV too high. Nine of the alloy channels weren't compared, SiGe among them. The channel's gap, which the barrier for electrons subtracts, is unchecked, as are the density, the permittivity and the bonds.", "properties": {}}, "caveats": ["The potential feels no long-range field, and it sets where the ions near the interface end up, and so the interface's dipole. Melting eight pairs again in r²SCAN moved their mean barriers by up to 0.7 eV, and the standard errors leave that out.", "A stack has a gap if r²SCAN gives it over 0.3 eV at its one k-point. The others are averaged in, and the mean is unsound if they are the majority.", "By our own rule, a cell is partly crystallised if its cations' strongest Bragg peak is over half a perfect crystal's. Glassy ones have 0.15 to 0.4 of it, and some lie between.", "The hybrid's gaps of these glasses can miss those of real films by about 2 eV either way. Silica's is 9.9 eV against a measured 8.9 (Afanas'ev and Stesmans, 2000)."], "percent_of_stacks_with_a_gap": 90.0, "channel_gap_ev": 0.236, "values": {"electron_barrier_ev": 1.779, "hole_barrier_ev": 2.054, "insulator_gap_ev": 4.069}, "standard_errors_of_sampling": {"electron_barrier_ev": 0.083, "hole_barrier_ev": 0.065, "insulator_gap_ev": 0.102}, "standard_deviation_between_stacks_ev": 0.138, "with_the_glass_edges_from": {"r2scan": {"electron_barrier_ev": 1.217, "hole_barrier_ev": 1.375}, "hse06": {"electron_barrier_ev": 1.541, "hole_barrier_ev": 1.889}, "dielectric_dependent_pbe0_at_rest": {"electron_barrier_ev": 1.787, "hole_barrier_ev": 2.094}}, "partly_crystallised_but_counted_with_the_rest": {"stacks": "0 of 10", "cells_of_the_glass": "0 of 6"}, "definitions": "The barrier for holes is the channel's valence edge less the insulator's, and that for electrons is the insulator's conduction edge less the channel's. By our own rule, the glass's valence edge passes over one filled level for every 20 anions, which in oxides usually puts it 0.2 to 0.7 eV under the highest, and with nitrogen can put it further. Its conduction edge passes over up to as many empty levels that are spread over fewer than ten atoms.", "run_times": ["r²SCAN and HSE06 on the channel's crystal in our DFT code (8 atoms): 52 s on 16 vCPUs (AMD EPYC).", "melt, quench and vibrations of the glass with PET-MAD, 6 runs (98 atoms): 921 to 2,043 s each on 4 vCPUs (AMD EPYC, Intel Xeon).", "r²SCAN relaxation of the glass in our DFT code, 6 runs (98 atoms): 343 to 698 s each on 16 vCPUs (AMD EPYC, Intel Xeon).", "levels of the glass in our DFT code, once with HSE06 and twice with dielectric-dependent PBE0, 6 runs (98 atoms): 243 to 594 s each on 16 vCPUs (AMD EPYC, Intel Xeon).", "melt and quench of the insulator on the channel with PET-MAD, 10 runs (246 atoms): 672 to 1,440 s each on 16 vCPUs (AMD EPYC, Intel Xeon).", "r²SCAN relaxation of the stack in our DFT code, 10 runs (246 atoms): 361 to 1,304 s each on 16 vCPUs (AMD EPYC, Intel Xeon)."]}